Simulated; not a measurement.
{"subject": "Diffusion of one Ru adatom on fcc Co(111)", "series": ["Adatoms on fcc Co(111), in which the adatom changes", "Ru adatoms on metals' close-packed faces, in which the substrate's metal changes"], "substrate": "The cell has Co₆₄ and one adatom, in 10.06 × 10.06 Å at 60°, and is 21.9 Å high. It was cut from the fcc crystal (a = 3.557 Å in RPBE), with close-packed rows along x, and its lowest 32 atoms are held. In RPBE the slab's moments of over 0.3 μB are all parallel. The clean slab was relaxed in each semilocal method, also from one random shake, which found nothing lower by over 0.02 eV. No other reconstruction was tried, whatever the real face does.", "method": {"RPBE": "Plane-wave PAW in the DFT code, with a cutoff of 420 eV (the middle of a smooth one), 3 × 3 k-points centred on Γ, Gaussian smearing of 0.15 eV extrapolated to zero, and a dipole correction. Spin is collinear, with a free moment. Each site and saddle is converged to 0.03 eV/Å on DFT's own forces, and each saddle's DFT curvature along its path is negative or nearly zero, unless a doubt says otherwise. Forces had an SCF tolerance of 1e-6 eV an atom, which is looser than the default. Each energy had the default, and the program's search for lower electronic states. In a magnetic slab that search keeps the order of the slab's moments.", "r²SCAN+rVV10": "Converged in the same way at its own lattice constant (-1.5%), with a cutoff of 510 eV. RPBE's points didn't give its barriers, so it had a search of its own, from those paths.", "search": "The learned potential PET-OMat-S v1.0.0, corrected to this case's 11 RPBE points, proposed the structures. From 6 unlike places it found 2 sites and traced 2 paths between sites, and 4 exchanges with one surface atom, of which DFT followed the lowest if it came within about 0.6 eV of the hops. Every energy here is DFT's, but which sites a saddle joins, and the stability of each point in other directions, rest on that corrected potential. An exchange that DFT didn't follow can still end far below the adatom's lowest site.", "left_out": "The energies have no zero-point or thermal part, and no spin–orbit coupling. The cell is neutral, and the surface has no defects but those named."}, "known_errors": ["Against 87 measured barriers on flat faces, mostly of metals, r²SCAN+rVV10's median error is 26% (0.08 eV), more often too high than too low, which misses our mark of 20%. Between cases that share an adatom or a substrate and differ by over 0.1 eV, it has the right order in 169 of 186 pairs, with a mean error of 47% of the mean difference. The measurements have errors too, and those of different laboratories sometimes differ severalfold. On the 67 that all three have, the median errors are 25% in r²SCAN+rVV10, 26% in PBEsol and 19% in RPBE.", "Against 26 measured adsorption energies of metal atoms, nearly all on metals, r²SCAN+rVV10's median error is 26% (0.53 eV; always guessing the measured median gives 15%), and it binds too strongly in 21. That misses our mark of 10%.", "A harder search from other starts, begun on another potential, was made for 24 random cases of this sort. It changed none of 31 barriers by over 0.03 eV, and 2 more had a value in only one of the searches. Rearranged structures are only met by chance, and it met one over 0.1 eV below the usual search's lowest in 1 of those cases. In one its lowest site was 1.6 eV (20%) higher.", "In 15 random cases on flat metals, two more layers with a finer k-mesh and more vacuum changed barriers by a mean of 0.01 eV (2% of their mean size) and at most 0.03 eV, and adsorption energies by a mean of 0.04 eV (1% or less of their mean size) and at most 0.14 eV. In 1 case the larger cell gave no barrier. In one more the two cells' lowest sites were unlike structures, 2.8 eV apart.", "In 11 random cases on flat metals, a wider cell changed barriers by a mean of 0.01 eV (3% of their mean size) and at most 0.07 eV, and adsorption energies by a mean of 0.04 eV (1% of their mean size) and at most 0.11 eV. In one more the two cells' lowest sites were unlike structures, 1.1 eV apart."], "meanings": "An adsorption energy is from the clean slab and the free atom, and is negative where the atom binds. A barrier for hopping is the highest saddle on the lowest route that was found from the adatom's lowest site to a copy of it, less that site's energy. A structure counts as rearranged, and not as a site, if an atom of the slab has left its place, or if the adatom lies over 2 Å below where it would touch the slab from above (by covalent radii).", "energies_eV": {"barrier for hopping, in the easiest direction": {"RPBE": 0.106, "r²SCAN+rVV10": 0.036}, "adsorption energy": {"RPBE": -4.281, "r²SCAN+rVV10": -5.162}}, "rates_per_second": {"about": "At 25, 100, 250 and 400 °C, for crossing one copy of that saddle from the site that its barrier counts from, by transition-state theory with no tunnelling or recrossing. Every method takes RPBE's prefactors, which treat the adatom alone, on a held slab, as a quantum harmonic oscillator. The prefactors haven't been checked against measurements, and an error of 0.1 eV in a barrier changes a rate 49-fold at 25 °C and 5.6-fold at 400 °C.", "hopping, in the easiest direction": {"prefactor": "2.0e12, 2.0e12, 2.0e12, 2.0e12 (from vibrations of 2.7, 2.7 and 5.7 THz at the site, and 3.5 and 5.7 THz across the saddle)", "RPBE": "3.2e10, 7.4e10, 1.9e11, 3.2e11", "r²SCAN+rVV10": "4.9e11, 6.5e11, 9.0e11, 1.1e12"}}, "routes_in_RPBE": {"barrier for hopping, in the easiest direction": "Routes of this height span the whole plane. On the corrected potential one of them has 2 moves, of 1.5 and 1.5 Å, and advances by (1.3, 2.2) Å."}, "sites_and_saddles_in_RPBE": {"lowest site": {"place": "an hcp hollow (above an atom of the second layer)", "nearest_neighbours_A": "3 Co at 2.36", "height_over_the_clean_slab's_outermost_atom_A": 1.82, "most_displaced_atom_of_the_slab": "Co, by 0.08 Å", "adatom's_Bader_charge_e": -0.1, "adatom's_Hirshfeld_moment_muB_along_the_top_layer's": 2.06, "change_in_the_work_function_eV": -0.46, "atoms_around_the_adatom_A": "Ru 0.00 0.00 0.00; Co -1.32 0.76 -1.80; Co 0.00 -1.53 -1.80; Co 1.32 0.76 -1.80; Co 0.00 2.89 -1.78; Co -2.50 -1.45 -1.79; Co 2.50 -1.45 -1.79; Co 0.00 0.00 -3.78"}, "saddle of the hop": {"energy_over_the_lowest_site_eV": 0.106, "place": "a bridge", "nearest_neighbours_A": "2 Co at 2.31, 1 Co at 2.61", "height_over_the_clean_slab's_outermost_atom_A": 1.82, "most_displaced_atom_of_the_slab": "Co, by 0.13 Å", "adatom's_Bader_charge_e": -0.11, "adatom's_Hirshfeld_moment_muB_along_the_top_layer's": 2.1, "change_in_the_work_function_eV": -0.47, "adatom's_rough_share_of_the_motion_along_the_path": 0.92, "atoms_around_the_adatom_A": "Ru 0.00 0.00 0.00; Co 1.38 -0.15 -1.85; Co -1.38 -0.15 -1.85; Co 0.00 1.98 -1.70; Co 0.00 -2.27 -1.71; Co 2.52 2.05 -1.80; Co -2.52 2.05 -1.80; Co 2.53 -2.33 -1.81; Co -2.53 -2.33 -1.81; Co 0.00 -0.87 -3.79"}, "other site 1": {"energy_over_the_lowest_site_eV": 0.066, "place": "an fcc hollow (above no atom of the second layer)", "nearest_neighbours_A": "3 Co at 2.37", "height_over_the_clean_slab's_outermost_atom_A": 1.85, "most_displaced_atom_of_the_slab": "Co, by 0.06 Å", "adatom's_Bader_charge_e": -0.1, "adatom's_Hirshfeld_moment_muB_along_the_top_layer's": 2.14, "change_in_the_work_function_eV": -0.49, "atoms_around_the_adatom_A": "Ru 0.00 0.00 0.00; Co 1.31 -0.76 -1.83; Co -1.31 -0.76 -1.83; Co 0.00 1.51 -1.83; Co 2.51 1.45 -1.81; Co 0.00 -2.90 -1.81; Co -2.51 1.45 -1.81; Co 0.00 -1.45 -3.82; Co 1.26 0.73 -3.82; Co -1.26 0.73 -3.82"}}, "in_the_other_searches": {"r²SCAN+rVV10": {"lowest site": {"place": "an fcc hollow (above no atom of the second layer)", "nearest_neighbours_A": "3 Co at 2.34", "size_of_the_adatom's_moment_muB": 2.38}, "saddle of the easiest hop": {"place": "a bridge", "nearest_neighbours_A": "2 Co at 2.29, 1 Co at 2.60, 1 Co at 2.72", "size_of_the_adatom's_moment_muB": 2.35}}}, "clean_surface": {"work_function_eV": {"RPBE": 4.82, "r²SCAN+rVV10": 5.2}, "top_layer's_d_band_centre_from_the_Fermi_level_eV": {"RPBE": {"Co": -1.34}}, "largest_Hirshfeld_moment_of_an_atom_muB": {"RPBE": 1.76, "r²SCAN+rVV10": 1.86}}, "free_atom": {"moment_muB": {"RPBE": 4.0, "r²SCAN+rVV10": 4.0}}, "run_times": ["r²SCAN+rVV10 relaxation of a bulk metal in the DFT code (1 atoms): 13 s on 8 vCPUs (AMD EPYC).", "r²SCAN+rVV10 relaxation of a clean slab (64 atoms): 470 s on 16 vCPUs (AMD EPYC).", "RPBE relaxation of a bulk metal in the DFT code (1 atoms): 6 s on 8 vCPUs (AMD EPYC).", "RPBE relaxation of a clean slab, 2 runs (64 atoms): 52 to 285 s each on 16 vCPUs (Intel Xeon).", "search for sites and paths on the learned potential PET-OMat-S v1.0.0 (65 atoms): 123 s on 8 vCPUs (AMD EPYC).", "RPBE single points that steer the search in the DFT code, 3 runs (65 atoms): 49 to 187 s each on 16 vCPUs (AMD EPYC, Intel Xeon).", "search for sites and paths on the learned potential PET-OMat-S v1.0.0, corrected to the DFT points so far, 4 runs (65 atoms): 78 to 202 s each on 8 vCPUs (AMD EPYC).", "RPBE points that settle a minimum, and its search for lower states, in the DFT code, 2 runs (65 atoms): 177 to 202 s each on 16 vCPUs (Intel Xeon).", "RPBE points that settle a saddle, and its search for lower states, in the DFT code (65 atoms): 463 s on 16 vCPUs (Intel Xeon).", "RPBE single point of a clean slab, with the search for lower states, in the DFT code (64 atoms): 154 s on 16 vCPUs (AMD EPYC).", "RPBE states of a free atom in the DFT code (1 atoms): 16 s on 8 vCPUs (AMD EPYC).", "RPBE single points for the adatom's vibrations in the DFT code, 2 runs (65 atoms): 202 to 347 s each on 16 vCPUs (AMD EPYC).", "r²SCAN+rVV10 single point of a clean slab, with the search for lower states, in the DFT code (64 atoms): 532 s on 16 vCPUs (Intel Xeon).", "r²SCAN+rVV10 states of a free atom in the DFT code (1 atoms): 43 s on 8 vCPUs (AMD EPYC).", "r²SCAN+rVV10 points that settle a minimum, and its search for lower states, in the DFT code, 2 runs (65 atoms): 490 to 597 s each on 16 vCPUs (AMD EPYC, Intel Xeon).", "r²SCAN+rVV10 points that settle a saddle, and its search for lower states, in the DFT code (65 atoms): 729 s on 16 vCPUs (AMD EPYC).", "r²SCAN+rVV10 single points that steer the search in the DFT code (65 atoms): 354 s on 16 vCPUs (Intel Xeon)."]}